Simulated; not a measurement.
{"formula": "BaCaZnP2", "space_group": "Cmc2_1", "property": "spin–orbit splittings at the band edges", "method": {"name": "r²SCAN with spin–orbit coupling", "program": "dft", "known_error": "In our tests on 11 semiconductors with no atom heavier than tellurium, r²SCAN's split-off energies were typically 5% under the measured ones (in Carrier and Wei, arXiv:cond-mat/0403409), while its gaps are usually too narrow, and its spin splittings have had only one test against measurement (Sakano et al., arXiv:1205.3005)."}, "notes": ["The bands, and so the gap, were made self-consistent with spin–orbit coupling, with no atom moved.", "Coordinates of k are in the reciprocal axes of the conventional cell."], "caution": "The crystal's structure or ground state is in some doubt; see the notes after the results.", "structure": {"cell": {"a": 4.205, "b": 16.826, "c": 6.932}, "sites": [["Ba", "4a", 0, 0.2021, 0], ["Ca", "4a", 0, 0.0251, 0.2988], ["Zn", "4a", 0, 0.4114, 0.1404], ["P", "4a", 0, 0.1563, 0.5543], ["P", "4a", 0, 0.446, 0.5078]], "relaxed_in": "r²SCAN+rVV10", "starting_structure": "a calculated one from the Open Quantum Materials Database"}, "values": {"r²SCAN_gap_without_the_coupling_eV": 0.87, "r²SCAN_gap_with_the_coupling_eV": 0.86, "valence_top_at": "near k = (0.01, 0.01, 0)", "conduction_bottom_at": "zone-boundary point k = (0, 1, 0)", "valence_spin_splitting_meV": 16, "valence_spin_splitting_coefficient_α_eV_Å": 0.49, "conduction_spin_splitting_meV": 0, "conduction_spin_splitting_coefficient_α_eV_Å": "under 0.05"}, "ground_state": {"method": "r²SCAN+rVV10", "program": "dft", "energy_above_hull_meV_per_atom": 0, "magnetic_order": "none"}, "notes_on_the_results": {"notes": ["Without the coupling, the valence edge at Γ has three levels within 222 meV. With it, the second pair of levels there lies 32 meV lower than the first, and the third 237 meV lower. The closest fit to one threefold level has a split-off energy of 47 meV. That doesn't count as a value, since unrelated levels can fit so small an energy by chance.", "Without the coupling, the conduction edge isn't a threefold level that lies clear of the other bands, so it gets no split-off energy.", "Spins at the valence edge: the band's two branches lie 16 meV apart. The edge lies 0.021 Å⁻¹ from Γ, where time reversal makes them meet, and 6.0 meV higher than the band there. Near Γ they part by 2αk, with a linear coefficient α of 0.49 eV Å along [1 0 0], 0.07 along [0 1 0], and next to nothing at right angles to both. The spins keep mostly to one axis, along [0 1 0]. Their component along it makes up 99% of their squared length, with each direction of k weighted by its splitting squared. Rashba's pattern makes up 43% of the spins' squared length, with the same weights.", "Spins at the conduction edge: the band's two branches lie within 1 meV of each other. Near the zone-boundary point k = (0, 1, 0) they have no splitting that is linear in k, or one with a coefficient under 0.05 eV Å.", "The remaining notes are on the crystal's structure and ground state.", "At its size, the gap in r²SCAN+rVV10 is typically 20 to 40% too narrow, by our tests, and can be under half the real one."]}, "run_times": {"this_property": ["r²SCAN single point, 2 runs (10 atoms): 11 s (48 k-points) and 21 s (162 k-points) on 4 vCPUs (AMD EPYC).", "r²SCAN single point with band energies (10 atoms, 135 k-points, bands at 99 k-points): 15 s on 16 vCPUs (AMD EPYC).", "r²SCAN single point with band energies (10 atoms, 135 k-points, bands at 8 k-points): 18 s on 4 vCPUs (AMD EPYC).", "r²SCAN+SOC single point with band energies (10 atoms, 60 k-points, with a search for the band edges over many further k-points): 37 s on 16 vCPUs (AMD EPYC).", "Together these used 17 vCPU-minutes."]}}